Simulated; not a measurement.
{"subject": "Diffusion of one Ni adatom on Ir(111) under 3% of biaxial compression", "series": ["Adatoms on Ir(111) under 3% of biaxial compression, in which the adatom changes", "Ni adatoms on Ir(111), under strain, in which the biaxial strain changes"], "substrate": "The cell has Ir₆₄ and one adatom, in 10.52 × 10.52 Å at 60°, and is 22.1 Å high. It was cut from the fcc crystal (a = 3.834 Å in r²SCAN+rVV10), with close-packed rows along x, and its lowest 32 atoms are held. The clean slab was relaxed in each semilocal method, also from one random shake, which found nothing lower by over 0.02 eV. No other reconstruction was tried, whatever the real face does.", "method": {"r²SCAN+rVV10": "Plane-wave PAW in the DFT code, with a cutoff of 570 eV (the middle of a smooth one), 3 × 3 k-points centred on Γ, Gaussian smearing of 0.15 eV extrapolated to zero, and a dipole correction. Spin is collinear, with a free moment. Each site and saddle is converged to 0.03 eV/Å on DFT's own forces, and each saddle's DFT curvature along its path is negative or nearly zero, unless a doubt says otherwise. Forces had an SCF tolerance of 1e-6 eV an atom, which is looser than the default. Each energy had the default, and the program's search for lower electronic states.", "PBEsol": "Converged in the same way at its own lattice constant (-0.1%), with a cutoff of 420 eV. Its points began at r²SCAN+rVV10's, and it had no search of its own for other sites or paths.", "RPBE": "Converged in the same way at its own lattice constant (+1.4%), with a cutoff of 420 eV. Its points began at r²SCAN+rVV10's, and it had no search of its own for other sites or paths.", "search": "The learned potential PET-OMat-S v1.0.0, corrected to this case's 12 r²SCAN+rVV10 points, proposed the structures. From 6 unlike places it found 2 sites and traced 1 path between sites, and 4 exchanges with one surface atom, of which DFT followed the lowest if it came within about 0.6 eV of the hops. Every energy here is DFT's, but which sites a saddle joins, and the stability of each point in other directions, rest on that corrected potential. An exchange that DFT didn't follow can still end far below the adatom's lowest site.", "left_out": "The energies have no zero-point or thermal part, and no spin–orbit coupling. The cell is neutral, and the surface has no defects but those named."}, "known_errors": ["No measurement on a strained, capped, alloyed or partly covered metal was compared. Against 87 measured barriers on flat faces, mostly of metals, r²SCAN+rVV10's median error is 26% (0.08 eV), more often too high than too low, which misses our mark of 20%. Between cases that share an adatom or a substrate and differ by over 0.1 eV, it has the right order in 169 of 186 pairs, with a mean error of 47% of the mean difference. The measurements have errors too, and those of different laboratories sometimes differ severalfold. On the 67 that all three have, the median errors are 25% in r²SCAN+rVV10, 26% in PBEsol and 19% in RPBE.", "Against 26 measured adsorption energies of metal atoms, nearly all on metals, r²SCAN+rVV10's median error is 26% (0.53 eV; always guessing the measured median gives 15%), and it binds too strongly in 21. That misses our mark of 10%.", "A harder search from other starts, begun on another potential, was made for 24 random cases of this sort. It changed none of 31 barriers by over 0.03 eV, and 2 more had a value in only one of the searches. Rearranged structures are only met by chance, and it met one over 0.1 eV below the usual search's lowest in 1 of those cases. In one its lowest site was 1.6 eV (20%) higher.", "In 15 random cases on flat metals, two more layers with a finer k-mesh and more vacuum changed barriers by a mean of 0.01 eV (2% of their mean size) and at most 0.03 eV, and adsorption energies by a mean of 0.04 eV (1% or less of their mean size) and at most 0.14 eV. In 1 case the larger cell gave no barrier. In one more the two cells' lowest sites were unlike structures, 2.8 eV apart.", "In 11 random cases on flat metals, a wider cell changed barriers by a mean of 0.01 eV (3% of their mean size) and at most 0.07 eV, and adsorption energies by a mean of 0.04 eV (1% of their mean size) and at most 0.11 eV. In one more the two cells' lowest sites were unlike structures, 1.1 eV apart."], "meanings": "An adsorption energy is from the clean slab and the free atom, and is negative where the atom binds. A barrier for hopping is the highest saddle on the lowest route that was found from the adatom's lowest site to a copy of it, less that site's energy. A structure counts as rearranged, and not as a site, if an atom of the slab has left its place, or if the adatom lies over 2 Å below where it would touch the slab from above (by covalent radii).", "energies_eV": {"barrier for hopping, in the easiest direction": {"r²SCAN+rVV10": 0.239, "PBEsol": 0.213, "RPBE": 0.194}, "adsorption energy": {"r²SCAN+rVV10": -3.985, "PBEsol": -4.542, "RPBE": -3.471}}, "agreement_between_methods": ["The barrier for hopping spans 0.045 eV among these 3 methods, or 21% of their mean size.", "The adsorption energy spans 1.071 eV among these 3 methods, or 27% of their mean size.", "They agree on the sign of each energy that more than one of them gives."], "rates_per_second": {"about": "At 25, 100, 250 and 400 °C, for crossing one copy of that saddle from the site that its barrier counts from, by transition-state theory with no tunnelling or recrossing. Every method takes r²SCAN+rVV10's prefactors, which treat the adatom alone, on a held slab, as a quantum harmonic oscillator. The prefactors haven't been checked against measurements, and an error of 0.1 eV in a barrier changes a rate 49-fold at 25 °C and 5.6-fold at 400 °C.", "hopping, in the easiest direction": {"prefactor": "2.8e12, 2.8e12, 2.8e12, 2.8e12 (from vibrations of 3.4, 3.4 and 7.0 THz at the site, and 4.3 and 6.9 THz across the saddle)", "r²SCAN+rVV10": "2.6e8, 1.7e9, 1.4e10, 4.5e10", "PBEsol": "7.1e8, 3.7e9, 2.5e10, 7.1e10", "RPBE": "1.5e9, 6.7e9, 3.8e10, 9.9e10", "fastest_over_slowest": "5.8, 4.1, 2.7, 2.2"}}, "routes_in_r²SCAN+rVV10": {"barrier for hopping, in the easiest direction": "Routes of this height span the whole plane. On the corrected potential one of them has 2 moves, of 1.5 and 1.5 Å, and advances by (-1.3, -2.3) Å."}, "sites_and_saddles_in_r²SCAN+rVV10": {"lowest site": {"place": "an fcc hollow (above no atom of the second layer)", "nearest_neighbours_A": "3 Ir at 2.43", "height_over_the_clean_slab's_outermost_atom_A": 1.93, "most_displaced_atom_of_the_slab": "Ir, by 0.05 Å", "adatom's_Bader_charge_e": 0.36, "adatom's_Hirshfeld_moment_muB": 0.92, "cell's_moment_muB": 0.72, "change_in_the_work_function_eV": -0.7, "atoms_around_the_adatom_A": "Ni 0.00 0.00 0.00; Ir 0.00 1.54 -1.88; Ir 1.33 -0.77 -1.88; Ir -1.33 -0.77 -1.88; Ir -2.64 1.52 -1.92; Ir 2.64 1.52 -1.92; Ir 0.00 -3.05 -1.92"}, "saddle of the hop": {"energy_over_the_lowest_site_eV": 0.239, "place": "a bridge", "nearest_neighbours_A": "2 Ir at 2.36", "height_over_the_clean_slab's_outermost_atom_A": 1.95, "most_displaced_atom_of_the_slab": "Ir, by 0.05 Å", "adatom's_Bader_charge_e": 0.37, "adatom's_Hirshfeld_moment_muB": 0.93, "cell's_moment_muB": 0.52, "change_in_the_work_function_eV": -0.68, "adatom's_rough_share_of_the_motion_along_the_path": 0.96, "atoms_around_the_adatom_A": "Ni 0.00 0.00 0.00; Ir 0.66 -1.18 -1.94; Ir -0.69 1.16 -1.94; Ir 1.95 1.13 -1.90; Ir -1.98 -1.14 -1.90; Ir 3.28 -1.15 -1.95; Ir 0.65 3.42 -1.95; Ir -0.67 -3.44 -1.95; Ir -3.31 1.13 -1.95"}, "other site 1": {"energy_over_the_lowest_site_eV": 0.025, "place": "an hcp hollow (above an atom of the second layer)", "nearest_neighbours_A": "3 Ir at 2.43", "height_over_the_clean_slab's_outermost_atom_A": 1.92, "most_displaced_atom_of_the_slab": "Ir, by 0.05 Å", "adatom's_Bader_charge_e": 0.37, "adatom's_Hirshfeld_moment_muB": 0.96, "cell's_moment_muB": 0.46, "change_in_the_work_function_eV": -0.68, "atoms_around_the_adatom_A": "Ni 0.00 0.00 0.00; Ir -1.34 0.77 -1.88; Ir 1.34 0.77 -1.88; Ir 0.00 -1.55 -1.88; Ir 0.00 3.05 -1.92; Ir -2.64 -1.52 -1.92; Ir 2.64 -1.52 -1.92; Ir 0.00 0.00 -4.13"}}, "clean_surface": {"work_function_eV": {"r²SCAN+rVV10": 5.63, "PBEsol": 5.61, "RPBE": 5.35}, "top_layer's_d_band_centre_from_the_Fermi_level_eV": {"r²SCAN+rVV10": {"Ir": -2.58}}}, "free_atom": {"moment_muB": {"r²SCAN+rVV10": 2.0, "PBEsol": 2.0, "RPBE": 2.0}}, "run_times": ["r²SCAN+rVV10 relaxation of a bulk metal in the DFT code (1 atoms): 12 s on 8 vCPUs (AMD EPYC).", "r²SCAN+rVV10 relaxation of a clean slab (64 atoms): 561 s on 16 vCPUs (AMD EPYC).", "search for sites and paths on the learned potential PET-OMat-S v1.0.0 (65 atoms): 98 s on 8 vCPUs (AMD EPYC).", "r²SCAN+rVV10 single points that steer the search in the DFT code, 3 runs (65 atoms): 12 to 21 s each on one H100.", "search for sites and paths on the learned potential PET-OMat-S v1.0.0, corrected to the DFT points so far, 3 runs (65 atoms): 52 to 130 s each on 8 vCPUs (AMD EPYC).", "r²SCAN+rVV10 points that settle a minimum, and its search for lower states, in the DFT code, 2 runs (65 atoms): 42 to 80 s each on one H100.", "r²SCAN+rVV10 points that settle a saddle, and its search for lower states, in the DFT code (65 atoms): 50 s on one H100.", "r²SCAN+rVV10 single point of a clean slab, with the search for lower states, in the DFT code (64 atoms): 1,066 s on 16 vCPUs (Intel Xeon).", "r²SCAN+rVV10 states of a free atom in the DFT code (1 atoms): 123 s on 8 vCPUs (AMD EPYC).", "r²SCAN+rVV10 single points for the adatom's vibrations in the DFT code, 2 runs (65 atoms): 37 to 39 s each on one H100.", "PBEsol relaxation of a bulk metal in the DFT code (1 atoms): 8 s on 8 vCPUs (AMD EPYC).", "PBEsol relaxation of a clean slab, 2 runs (64 atoms): 25 to 259 s each on 16 vCPUs (AMD EPYC, Intel Xeon).", "PBEsol single point of a clean slab, with the search for lower states, in the DFT code (64 atoms): 249 s on 16 vCPUs (Intel Xeon).", "PBEsol states of a free atom in the DFT code (1 atoms): 58 s on 8 vCPUs (AMD EPYC).", "PBEsol points that settle a minimum, and its search for lower states, in the DFT code, 2 runs (65 atoms): 25 to 28 s each on one H100.", "PBEsol points that settle a saddle, and its search for lower states, in the DFT code (65 atoms): 35 s on one H100.", "RPBE relaxation of a bulk metal in the DFT code (1 atoms): 9 s on 8 vCPUs (AMD EPYC).", "RPBE relaxation of a clean slab, 2 runs (64 atoms): 38 to 451 s each on 16 vCPUs (Intel Xeon).", "RPBE single point of a clean slab, with the search for lower states, in the DFT code (64 atoms): 300 s on 16 vCPUs (AMD EPYC).", "RPBE states of a free atom in the DFT code (1 atoms): 18 s on 8 vCPUs (AMD EPYC).", "RPBE points that settle a minimum, and its search for lower states, in the DFT code, 2 runs (65 atoms): 31 to 59 s each on one H100.", "RPBE points that settle a saddle, and its search for lower states, in the DFT code (65 atoms): 51 s on one H100."]}